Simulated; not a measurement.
{"formula": "KYZnTe3", "space_group": "Cmcm", "property": "relaxed structure and formation energy", "method": {"name": "r²SCAN+rVV10", "program": "dft"}, "notes": ["A learned potential took the relaxation's first steps, and DFT finished it. No distortion of lower symmetry was looked for, except any that an order of spins or orbitals brings, so the crystal may be unstable against one.", "The values with spin–orbit coupling rest on a further run, with no atom moved. All the others leave it out.", "The hull is built from a list of measured and predicted phases of these elements, in the same method. Most of those were relaxed by a learned potential and then loosely by DFT, which in a few left the potential's cell as it was.", "In our tests the cohesive energies of 22 transition metals missed by 0.4 eV per atom on average, and a compound carries its elements' errors in proportion.", "A label such as Te1 counts that element's sites, in the structure's order.", "The formation energy is relative to bcc K, hcp Y (ferromagnetic in r²SCAN+rVV10, unlike the real metal; the moments lower that metal by about 40 meV per Y atom), hcp Zn and trigonal Te.", "Our list of phases has no other structure of this formula, so none was compared.", "The gap in r²SCAN+rVV10 is typically 20 to 30% too narrow, by our tests.", "With spin–orbit coupling a gap in r²SCAN+rVV10 is usually too narrow, so it needn't be nearer the real one than the gap without."], "values": {"formation_energy_eV_per_atom": -1.273, "energy_above_hull_meV_per_atom": 15, "cohesive_energy_eV_per_atom": 3.68, "band_gap_eV": 1.69, "gap_is_direct": false, "least_direct_gap_eV": 1.73, "density_g_per_cm3": 4.92, "volume_Å3_per_atom": 32.41, "magnetic_order": "none", "formation_energy_with_spin_orbit_eV_per_atom": -1.265, "band_gap_with_spin_orbit_eV": 1.47, "least_direct_gap_with_spin_orbit_eV": 1.51, "dimensions_of_bonding": 3, "is_polar": false, "nearest_neighbours_Å": {"Zn–Te": 2.63, "Y–Te": 3.07, "K–Te": 3.53}, "neighbours": {"K": "8 Te (2 at 3.53, 4 at 3.56 and 2 at 4.05 Å) and 2 Zn at 3.92 Å", "Y": "6 Te (4 at 3.07 and 2 at 3.09 Å) [YTe₆ octahedron]", "Zn": "4 Te (2 at 2.63 and 2 at 2.73 Å) [ZnTe₄ tetrahedron]", "Te1": "2 Zn at 2.73 Å (106° apart), 2 Y at 3.09 Å and 2 K at 3.53 Å", "Te2": "1 Zn at 2.63 Å, 2 Y at 3.07 Å and 3 K (2 at 3.56 and 1 at 4.05 Å)"}, "shortest_distances_of_other_pairs_Å": {"Y–Zn": 3.67}, "lowest_mixture_of_other_formulas": [{"formula": "KYTe2", "space_group": "R-3m", "share_of_atoms": 0.667, "formation_energy_eV_per_atom": -1.666, "structure_is_from": "the Materials Project"}, {"formula": "ZnTe", "space_group": "F-43m", "share_of_atoms": 0.333, "formation_energy_eV_per_atom": -0.534, "structure_is_from": "the Materials Project"}], "energy_above_that_mixture_meV_per_atom": 15}, "structure": {"cell": {"a": 4.357, "b": 15.396, "c": 11.595}, "sites": [["K", "4c", 0, 0.2489, 0.25], ["Y", "4a", 0, 0, 0], ["Zn", "4c", 0, 0.5368, 0.25], ["Te", "4c", 0, 0.9297, 0.25], ["Te", "8f", 0, 0.3671, 0.5621]], "relaxed_in": "r²SCAN+rVV10", "before_relaxation": {"source": "a calculated one from the Alexandria database", "space_group": "Cmcm", "cell": {"a": 4.392, "b": 15.991, "c": 11.706}, "sites": [["K", "4c", 0, 0.2466, 0.25], ["Y", "4a", 0, 0, 0], ["Zn", "4c", 0, 0.5343, 0.25], ["Te", "4c", 0, 0.9299, 0.25], ["Te", "8f", 0, 0.3717, 0.5622]]}}, "notes_on_the_results": {"notes": ["Through its 6 Te, Y shares edges with 2 Y and 4 Zn, and corners with 2 Y (Y–Te–Y 139°). Through its 4 Te, Zn shares edges with 4 Y, and corners with 2 Zn (Zn–Te–Zn 106°). That count leaves out K.", "No moments survive from a start with parallel spins.", "The band gap is indirect, from Γ to the zone-boundary point k = (0, 1, 0). The least direct gap lies at Γ. Here k is in the reciprocal axes of the conventional cell."], "on_the_method": {"known_error": "On compounds with a large volume per atom in our tests, it missed measured formation enthalpies by 0.06 eV per atom and volumes by 1.7% on average. Its competing phases and elements may have used any of our builds. Put on one zero, their energies agreed within 0.13 meV per atom in nine of ten, but about one magnetic run in fifty ended in another state."}}, "run_times": {"relaxation_and_ground_state": ["The learned potential PET-MAD, first guess at the structure, which DFT may not use (12 atoms): 10 s on 4 vCPUs (Intel Xeon).", "r²SCAN+rVV10 single point, 3 runs (12 atoms): from 11 s (20 k-points) to 25 s (24 k-points, spin-polarised) on 4 vCPUs (Intel Xeon), summing to 59 s.", "r²SCAN+rVV10 relaxation (12 atoms, 24 k-points, 6 steps): 29 s on 4 vCPUs (Intel Xeon).", "r²SCAN+rVV10 single point with band energies (12 atoms, 24 k-points, bands at 49 k-points): 9 s on 16 vCPUs (Intel Xeon).", "r²SCAN+rVV10 single point with band energies (12 atoms, 24 k-points, bands at 8 k-points): 15 s on 4 vCPUs (Intel Xeon).", "r²SCAN+rVV10+SOC single point with band energies, 2 runs (12 atoms, 20 k-points): 15 s (bands at 7 k-points) and 16 s (with a search for the band edges over many further k-points) on 16 vCPUs (Intel Xeon).", "Together these used 18 vCPU-minutes."]}}